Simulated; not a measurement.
{"formula": "Cs2TlSbCl6", "space_group": "Fm-3m", "property": "relaxed structure and formation energy", "method": {"name": "r²SCAN+rVV10", "program": "our DFT code"}, "notes": ["A learned potential took the relaxation's first steps, and DFT finished it. No distortion of lower symmetry was looked for, except any that an order of spins or orbitals brings, so the crystal may be unstable against one.", "The values with spin–orbit coupling rest on a further run, with no atom moved. All the others leave it out. In our tests on six compounds, our DFT code and VASP differed by 0.01 eV per atom on average in the coupling's effect on the formation energy.", "The hull is built from a list of measured and predicted phases of these elements, in the same method. Most of those were relaxed by a learned potential and then loosely by DFT, which in a few left the potential's cell as it was.", "Without spin–orbit coupling, which lowers free atoms of Tl, Pb, Bi and Po, the cohesive energy is too high.", "The formation energy is relative to bcc Cs, hcp Tl, rhombohedral Sb and Cl₂ molecules.", "The relaxed crystal is itself among the listed phases, one from the Materials Project.", "Without spin–orbit coupling, the gap in r²SCAN+rVV10 of a halide of Tl or Pb is typically about 10% too narrow.", "With spin–orbit coupling a gap in r²SCAN+rVV10 is usually too narrow, so it needn't be nearer the real one than the gap without."], "caution": "Some of these results are doubtful; see the notes after them.", "structure": {"cell": {"a": 11.193}, "sites": [["Cs", "8c", 0.25, 0.25, 0.25], ["Tl", "4a", 0, 0, 0], ["Sb", "4b", 0.5, 0.5, 0.5], ["Cl", "24e", 0.2647, 0, 0]], "relaxed_in": "r²SCAN+rVV10", "before_relaxation": {"source": "a calculated one from the Open Quantum Materials Database", "space_group": "Fm-3m", "cell": {"a": 11.329}, "sites": [["Cs", "8c", 0.25, 0.25, 0.25], ["Tl", "4a", 0, 0, 0], ["Sb", "4b", 0.5, 0.5, 0.5], ["Cl", "24e", 0.2653, 0, 0]]}}, "values": {"formation_energy_eV_per_atom": -1.644, "energy_above_hull_meV_per_atom": 35, "cohesive_energy_eV_per_atom": 3.1, "band_gap_eV": 1.52, "gap_is_direct": true, "least_direct_gap_eV": 1.52, "density_g_per_cm3": 3.81, "volume_Å3_per_atom": 35.06, "magnetic_order": "none", "formation_energy_with_spin_orbit_eV_per_atom": -1.623, "band_gap_with_spin_orbit_eV": 0.89, "least_direct_gap_with_spin_orbit_eV": 0.89, "dimensions_of_bonding": 3, "is_polar": false, "nearest_neighbours_Å": {"Sb–Cl": 2.63, "Tl–Cl": 2.96, "Cs–Cl": 3.96}, "neighbours": {"Cs": "12 Cl at 3.96 Å [CsCl₁₂ cuboctahedron]", "Tl": "6 Cl at 2.96 Å [TlCl₆ octahedron]", "Sb": "6 Cl at 2.63 Å [SbCl₆ octahedron]", "Cl": "1 Sb at 2.63 Å, 1 Tl at 2.96 Å (Sb–Cl–Tl 180°) and 4 Cs at 3.96 Å"}, "lowest_mixture_of_other_formulas": [{"formula": "Cs3Sb2Cl9", "space_group": "P-3m1", "share_of_atoms": 0.7, "formation_energy_eV_per_atom": -1.716, "structure_is_from": "the Materials Project"}, {"formula": "TlCl", "space_group": "Pm-3m", "share_of_atoms": 0.2, "formation_energy_eV_per_atom": -1.214, "structure_is_from": "the Materials Project"}, {"formula": "CsCl", "space_group": "Pm-3m", "share_of_atoms": 0.1, "formation_energy_eV_per_atom": -2.341, "structure_is_from": "the Materials Project"}], "energy_above_that_mixture_meV_per_atom": 35}, "notes_on_the_results": {"notes": ["Through its 6 Cl, Tl shares corners with 6 Sb. Through its 6 Cl, Sb shares corners with 6 Tl. That count leaves out Cs.", "Another structure of this formula, one from Alexandria in space group P2_1/c, lies 13 meV per atom below the crystal. That structure has a formation energy of −1.656 eV per atom and 34.5 Å³ per atom, and is listed with 20 atoms in its primitive cell. On its own mesh of k-points, that structure's gap is 2.1 eV in r²SCAN+rVV10.", "No moments survive from a start with parallel spins.", "The band gap is direct, at Γ."], "on_the_method": {"known_error": "On compounds with a large volume per atom in our tests, it missed measured formation enthalpies by 0.06 eV per atom and volumes by 1.7% on average. Its competing phases and elements may have used any of our builds. Put on one zero, their energies agreed within 0.13 meV per atom in nine of ten, but about one magnetic run in fifty ended in another state."}}, "run_times": {"relaxation_and_ground_state": ["The learned potential PET-MAD, first guess at the structure, which DFT may not use (10 atoms): 14 s on 4 vCPUs (AMD EPYC).", "Our DFT code, r²SCAN+rVV10 single point, 2 runs (10 atoms): 5 s (16 k-points) and 18 s (3×3×3 k-mesh, spin-polarised) on 4 vCPUs (Intel Xeon).", "Our DFT code, r²SCAN+rVV10 relaxation (10 atoms, 3×3×3 k-mesh, 5 steps): 13 s on 4 vCPUs (Intel Xeon).", "Our DFT code, r²SCAN+rVV10 relaxation (10 atoms, 5×5×5 k-mesh, 3 steps): 4 s on 16 vCPUs (Intel Xeon).", "Our DFT code, r²SCAN+rVV10 single point with band energies, 2 runs (10 atoms, 3×3×3 k-mesh): 10 s (bands at 2 k-points) and 16 s (bands at 20 k-points) on 4 vCPUs (Intel Xeon).", "Our DFT code, r²SCAN+rVV10+SOC single point with band energies, 2 runs (10 atoms, 16 k-points): 4 s (bands at 6 k-points) and 6 s (with a search for the band edges over many further k-points) on 16 vCPUs (Intel Xeon).", "Together these used 8.8 vCPU-minutes."]}}